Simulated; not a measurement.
{"formula": "AgGaTe2", "space_group": "I-42d", "property": "band gap", "method": {"name": "HSE06, without phonons or spin–orbit coupling, but for the values that name the coupling", "program": "dft", "known_error": "In our tests on 80 compounds of Cu or Ag, HSE06 missed the measured gap by 0.35 eV on average, and was usually too narrow."}, "notes": ["The change that spin–orbit coupling makes to the gap is from HSE06 made self-consistent with it."], "caution": "The crystal's structure or ground state is in some doubt; see the notes after the results.", "values": {"band_gap_eV": 1.24, "gap_type": "direct", "valence_top_at": "Γ", "conduction_bottom_at": "Γ", "least_direct_gap_eV": 1.24, "band_gap_with_spin_orbit_eV": 1.02, "least_direct_gap_with_spin_orbit_eV": 1.02}, "measured": ["The measured band gap is 1.32 eV, at an unstated temperature, taken here to be of the form with space group I-42d (quoted by Atuchin et al., RSC Advances, 2018).", "A measured gap includes the effects of vibrations and of spin–orbit coupling, which usually narrow it, and an optical one is lower again by the exciton's binding. Where the gap is indirect, a value that isn't said to be direct or indirect may be the lowest direct gap.", "Measured: band gap 1.31 eV (chalcopyrite, 300 K, direct).", "Measured: band gap 1.32 eV (chalcopyrite, direct).", "Measured: band gap 1.32 eV (chalcopyrite, 300 K).", "Measured: band gap 1.32 eV.", "Measured: band gap 1.35 eV (chalcopyrite)."], "structure": {"cell": {"a": 6.327, "c": 12.05}, "sites": [["Ag", "4a", 0, 0, 0], ["Ga", "4b", 0, 0, 0.5], ["Te", "8d", 0.2684, 0.25, 0.125]], "relaxed_in": "r²SCAN+rVV10", "starting_structure": "a measured one from the Crystallography Open Database"}, "ground_state": {"method": "r²SCAN+rVV10", "program": "dft", "energy_above_hull_meV_per_atom": 0, "band_gap_eV": 0.78, "band_gap_with_spin_orbit_eV": 0.6, "magnetic_order": "none"}, "notes_on_the_results": {"notes": ["The remaining notes are on the crystal's structure and ground state.", "Learned potentials relaxed some other structures of this formula and put them higher, and DFT didn't calculate them, so one may still be lower."]}, "run_times": {"this_property": ["HSE06 single point with band energies, 2 runs (8 atoms, bands at 1 k-point): 21 s (16 k-points) and 34 s (75 k-points) on 16 vCPUs.", "HSE06 single point (8 atoms, 75 k-points): 34 s on 16 vCPUs (AMD EPYC).", "HSE06+SOC single point with band energies (8 atoms, 16 k-points, bands at 1 k-point): 3.2 min on 16 vCPUs (Intel Xeon).", "Together these used 76 vCPU-minutes."]}}